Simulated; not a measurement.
{"formula": "Hf3Ti3CoTe2", "space_group": "P-62m", "property": "Bader charges", "method": {"name": "r²SCAN, with Bader's analysis of the density", "program": "our DFT code", "known_error": "In our tests on over 100 crystals, our DFT code's and VASP's mean charges of an element differed by 0.01 e in the median, and by about 0.3 e at most, in perchlorates, where our DFT code's match a calculation with all the electrons."}, "notes": ["A Bader charge is not an oxidation state: in a salt it's usually smaller, and in an alloy it also counts how the atoms share the space.", "Our own script averages the atoms' charges, and gives any maximum of the density on a bond between two like atoms of a non-metal or metalloid to those atoms.", "Electrons between the atoms, as in an electride, count as an atom's unless the density has a maximum there.", "The values leave out spin–orbit coupling."], "caution": "The crystal's structure or ground state is in some doubt; see the notes after the results.", "values": {"mean_charges_e": {"Hf": 0.9, "Ti": 1.01, "Co": -2.18, "Te": -1.79}, "mean_basin_volumes_Å3": {"Hf": 17.8, "Ti": 12.4, "Co": 20.8, "Te": 28.6}}, "structure": {"cell": {"a": 7.375, "c": 3.578}, "sites": [["Hf", "3f", 0.3936, 0, 0], ["Ti", "3g", 0.7691, 0, 0.5], ["Co", "1a", 0, 0, 0], ["Te", "2d", "1/3", "2/3", 0.5]], "relaxed_in": "r²SCAN", "starting_structure": "a calculated one from the Open Quantum Materials Database"}, "ground_state": {"method": "r²SCAN", "program": "our DFT code", "energy_above_hull_meV_per_atom": 24, "magnetic_order": "antiferromagnetic", "kind_of_order_is_decided_in_this_method": false}, "notes_on_the_results": {"notes": ["The remaining notes are on the crystal's structure and ground state.", "The magnetic order is undecided, since the lowest states are too close to rank with confidence. DFT often gives a metal weak moments that the real one lacks, so this one's may not be real."]}, "run_times": {"this_property": ["Our DFT code, r²SCAN single point with Bader charges (18 atoms, 512 k-points, spin-polarised): 3.5 min on 16 vCPUs (AMD EPYC)."]}}